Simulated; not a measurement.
{"formula": "Ca6Br5Cl7", "space_group": "Amm2", "property": "relaxed structure and formation energy", "method": {"name": "r²SCAN+rVV10", "program": "dft"}, "notes": ["A learned potential took the relaxation's first steps, and DFT finished it. No distortion of lower symmetry was looked for, except any that an order of spins or orbitals brings, so the crystal may be unstable against one.", "The hull is built from a list of measured and predicted phases of these elements, in the same method. Most of those were relaxed by a learned potential and then loosely by DFT, which in a few left the potential's cell as it was.", "A label such as Ca1 counts that element's sites, in the structure's order.", "The formation energy is relative to fcc Ca, solid Br₂ and Cl₂ molecules.", "Our list of phases has no other structure of this formula, so none was compared.", "The gap of a halide in r²SCAN+rVV10 is typically 25 to 35% too narrow, by our tests."], "values": {"formation_energy_eV_per_atom": -2.58, "energy_above_hull_meV_per_atom": 15, "cohesive_energy_eV_per_atom": 4.24, "band_gap_eV": 5.36, "gap_is_direct": true, "least_direct_gap_eV": 5.36, "density_g_per_cm3": 2.73, "volume_Å3_per_atom": 29.98, "magnetic_order": "none", "dimensions_of_bonding": 3, "is_polar": true, "nearest_neighbours_Å": {"Ca–Cl": 2.72, "Ca–Br": 2.86}, "neighbours": {"Ca1": "5 Cl (4 at 2.73 and 1 at 2.77 Å) and 1 Br at 2.94 Å [CaCl₅Br octahedron, angles 80 to 100°]", "Ca2": "2 Cl at 2.72 Å and 4 Br (2 at 2.86 and 2 at 2.87 Å) [CaCl₂Br₄ octahedron, angles 84 to 97°]", "Ca3": "3 Cl (2 at 2.72 and 1 at 2.74 Å) and 3 Br (1 at 2.86, 1 at 2.87 and 1 at 2.88 Å) [CaCl₃Br₃ octahedron, angles 83 to 97°]", "Ca4": "4 Cl (2 at 2.74 and 2 at 2.75 Å) and 2 Br at 2.86 and 2.87 Å [CaCl₄Br₂ octahedron, angles 79 to 101°]", "Br1 and Br2": "3 Ca at 2.86 to 2.94 Å", "Br3": "3 Ca (1 at 2.86 and 2 at 2.87 Å)", "Cl1, Cl2 and Cl3": "3 Ca at 2.72 to 2.77 Å"}, "lowest_mixture_of_other_formulas": [{"formula": "CaCl2", "space_group": "Pbca", "share_of_atoms": 0.583, "formation_energy_eV_per_atom": -2.808, "structure_is_by_analogy": true}, {"formula": "CaBr2", "space_group": "R-3m", "share_of_atoms": 0.417, "formation_energy_eV_per_atom": -2.298, "structure_is_from": "Alexandria"}], "energy_above_that_mixture_meV_per_atom": 15}, "structure": {"cell": {"a": 12.661, "b": 8.936, "c": 9.54}, "sites": [["Ca", "2a", 0, 0, 0], ["Ca", "2b", 0.5, 0, 0.4848], ["Ca", "4c", 0.1617, 0, 0.4815], ["Ca", "4c", 0.3329, 0, 0.9832], ["Br", "2a", 0, 0, 0.6919], ["Br", "4c", 0.3308, 0, 0.6836], ["Br", "4c", 0.3318, 0, 0.2835], ["Cl", "2a", 0, 0, 0.2906], ["Cl", "4e", 0.5, 0.1953, 0.9836], ["Cl", "8f", 0.1653, 0.1957, 0.9883]], "relaxed_in": "r²SCAN+rVV10", "before_relaxation": {"source": "a calculated one from the Alexandria database", "space_group": "Amm2", "cell": {"a": 12.826, "b": 9.083, "c": 9.679}, "sites": [["Ca", "2a", 0, 0, 0], ["Ca", "2b", 0.5, 0, 0.4843], ["Ca", "4c", 0.162, 0, 0.481], ["Ca", "4c", 0.3328, 0, 0.9832], ["Br", "2a", 0, 0, 0.6896], ["Br", "4c", 0.3309, 0, 0.6824], ["Br", "4c", 0.3319, 0, 0.2844], ["Cl", "2a", 0, 0, 0.2918], ["Cl", "4e", 0.5, 0.1943, 0.9831], ["Cl", "8f", 0.165, 0.1947, 0.9881]]}}, "notes_on_the_results": {"notes": ["Through its 1 to 4 Br and 2 to 5 Cl, each Ca shares edges with 2 Ca, and corners with 8 Ca (Ca–Cl/Br–Ca 129 to 134°).", "The CaCl₂ in the mixture lies 10 meV per atom below a measured form, which is in space group Pnnm (COD 1011280).", "The CaBr₂ in the mixture lies 7 meV per atom below a measured form, which is in space group Pnnm (COD 4031227).", "The relaxed crystal is itself among the listed phases, one from Alexandria.", "No moments survive from a start with parallel spins.", "The band gap is direct, at Γ."], "on_the_method": {"known_error": "On compounds with a large volume per atom in our tests, it missed measured formation enthalpies by 0.06 eV per atom and volumes by 1.7% on average. Its competing phases and elements may have used any of our builds. Put on one zero, their energies agreed within 0.13 meV per atom in nine of ten, but about one magnetic run in fifty ended in another state."}}, "run_times": {"relaxation_and_ground_state": ["The learned potential PET-MAD, first guess at the structure, which DFT may not use (18 atoms): 7 s on 4 vCPUs (AMD EPYC).", "r²SCAN+rVV10 single point (18 atoms, 16 k-points, spin-polarised): 24 s on 4 vCPUs (Intel Xeon).", "r²SCAN+rVV10 single point (18 atoms, 72 k-points): 16 s on 16 vCPUs (Intel Xeon).", "r²SCAN+rVV10 relaxation (18 atoms, 16 k-points, 5 steps): 11 s on 16 vCPUs (Intel Xeon).", "r²SCAN+rVV10 single point with band energies (18 atoms, 18 k-points, bands at 41 k-points): 23 s on 16 vCPUs (Intel Xeon).", "r²SCAN+rVV10 single point with band energies (18 atoms, 18 k-points, bands at 4 k-points): 27 s on 4 vCPUs (Intel Xeon).", "Together these used 17 vCPU-minutes."]}}